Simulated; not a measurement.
{"formula": "Hf2V3Mo", "space_group": "R-3m", "property": "Bader charges", "method": {"name": "r²SCAN, with Bader's analysis of the density", "program": "our DFT code", "known_error": "In our tests on over 100 crystals, our DFT code's and VASP's mean charges of an element differed by 0.01 e in the median, and by about 0.3 e at most, in perchlorates, where our DFT code's match a calculation with all the electrons."}, "notes": ["A Bader charge is not an oxidation state: in a salt it's usually smaller, and in an alloy it also counts how the atoms share the space.", "Our own script averages the atoms' charges, and gives any maximum of the density on a bond between two like atoms of a non-metal or metalloid to those atoms.", "Electrons between the atoms, as in an electride, count as an atom's unless the density has a maximum there.", "The values leave out spin–orbit coupling."], "caution": "The crystal's structure or ground state is in some doubt; see the notes after the results.", "values": {"mean_charges_e": {"Hf": 1.06, "V": -0.16, "Mo": -1.64}, "mean_basin_volumes_Å3": {"Hf": 16.0, "V": 15.0, "Mo": 22.4}}, "structure": {"cell": {"a": 5.308, "c": 12.231}, "sites": [["Hf", "6c", 0, 0, 0.3743], ["V", "9d", 0.5, 0, 0.5], ["Mo", "3a", 0, 0, 0]], "relaxed_in": "r²SCAN", "starting_structure": "a calculated one from the Alexandria database"}, "ground_state": {"method": "r²SCAN", "program": "our DFT code", "energy_above_hull_meV_per_atom": 0, "magnetic_order": "ferrimagnetic", "kind_of_order_is_decided_in_this_method": false}, "notes_on_the_results": {"notes": ["The remaining notes are on the crystal's structure and ground state.", "The magnetic order is undecided, since the lowest states are too close to rank with confidence. DFT often gives a metal weak moments that the real one lacks, so this one's may not be real."]}, "run_times": {"this_property": ["Our DFT code, r²SCAN single point with Bader charges (6 atoms, 1,024 k-points, spin-polarised): 67 s on 16 vCPUs (AMD EPYC)."]}}